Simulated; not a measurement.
{"series": "A free film of a compound in the phase antipolar orthorhombic (Pbca) with (011) faces, 8 layers of cations thick, at its crystal's own lattice, with 3 × (H2O taken up) on each face of the cell", "what_changes": "the compound", "about": "These values are gathered from the members' own records, and the series may have further members that aren't given here. A pair of members is compared in the methods that have both. The methods disagree on it if two put it in opposite orders, each by more than any stated margin, and it's otherwise too close to tell if one is within that margin. Signs are counted likewise. A percentage is null where the mean size is within the margin. Agreement between methods doesn't show that they're right.", "quantities": [{"quantity": "the mean surface energy of its two faces, against free H2O at 0 K, in J/m²", "methods_and_checks": ["Single points, in VASP unless another code is named, on r²SCAN+rVV10 structures that the learned potential PET-MAD searched, at 0 K with static nuclei. One-shot HSE06 is HSE06's energy and levels on r²SCAN+rVV10's orbitals, without self-consistency. r²SCAN+rVV10's adsorption energies of water, with no vibrations, against 10 heats measured on oxides' powders: 39% off on average (our mark is 25%), and 10 are too large in size; the changes between them are 59% off (mark 50%), and 26 of 33 go the right way. This missed our marks. r²SCAN+rVV10's adsorption energies of water and ammonia, with no vibrations, against 6 from thermal desorption off single faces of TiO2 and MgO: 24% off on average (our mark is 25%), and 5 are too large in size; the changes between them are 40% off (mark 50%), and 6 of 6 go the right way. This met our marks. r²SCAN+rVV10's surface energies with water, against 7 measured on powders: 62% off on average (our mark is 25%), and 0 are too large in size; the changes between them are 92% off (mark 50%), and 13 of 17 go the right way. This missed our marks. A search with twice the effort, from another seed, found a lower form, by over 0.02 J/m², in 3 of 34 films with an ending or moved ions that keep their phase. The largest gain was 0.09 J/m², or 8% of their mean surface energy. The records give the forms so found, but a film with no such start may have missed as much."], "members": [{"member": "HfO2", "note": "The bare film that its change counts from lies on another cut of the crystal, so that change includes rearranging the film from one cut to the other.", "r²SCAN+rVV10": 0.714, "r²SCAN": 0.539, "PBEsol": 0.504, "LDA": 0.514, "one-shot HSE06": 0.49}, {"member": "ZrO2", "note": "The bare film that its change counts from lies on another cut of the crystal, so that change includes rearranging the film from one cut to the other.", "r²SCAN+rVV10": 0.667, "r²SCAN": 0.508, "PBEsol": 0.48, "LDA": 0.493, "one-shot HSE06": 0.474}, {"member": "Hf0.5Zr0.5O2", "note": "The bare film that its change counts from lies on another cut of the crystal, so that change includes rearranging the film from one cut to the other.", "r²SCAN+rVV10": 0.689, "r²SCAN": 0.523, "PBEsol": 0.492, "LDA": 0.502, "one-shot HSE06": 0.484}], "agreement": {"margin": 0.02, "all methods": {"on_each_member's_sign": {"agree": 3, "disagree": 0}, "on_each_pair's_order": {"agree": 0, "disagree": 0, "too_close_to_tell": 3}}, "r²SCAN against r²SCAN+rVV10": {"on_each_member's_sign": {"agree": 3, "disagree": 0}, "on_each_pair's_order": {"agree": 1, "disagree": 0, "too_close_to_tell": 2}, "mean_difference": -0.167, "mean_absolute_difference_as_percent_of_the_mean_size": 24.2, "mean_absolute_difference_in_changes_between_members_as_percent_of_their_mean_size": 34.0}, "PBEsol against r²SCAN+rVV10": {"on_each_member's_sign": {"agree": 3, "disagree": 0}, "on_each_pair's_order": {"agree": 1, "disagree": 0, "too_close_to_tell": 2}, "mean_difference": -0.198, "mean_absolute_difference_as_percent_of_the_mean_size": 28.7, "mean_absolute_difference_in_changes_between_members_as_percent_of_their_mean_size": 48.9}, "LDA against r²SCAN+rVV10": {"on_each_member's_sign": {"agree": 3, "disagree": 0}, "on_each_pair's_order": {"agree": 1, "disagree": 0, "too_close_to_tell": 2}, "mean_difference": -0.187, "mean_absolute_difference_as_percent_of_the_mean_size": 27.1, "mean_absolute_difference_in_changes_between_members_as_percent_of_their_mean_size": 55.3}, "one-shot HSE06 against r²SCAN+rVV10": {"on_each_member's_sign": {"agree": 3, "disagree": 0}, "on_each_pair's_order": {"agree": 0, "disagree": 0, "too_close_to_tell": 3}, "mean_difference": -0.207, "mean_absolute_difference_as_percent_of_the_mean_size": 30.0, "mean_absolute_difference_in_changes_between_members_as_percent_of_their_mean_size": 66.0}}}, {"quantity": "the film's energy over the compound's usual crystal, against free H2O at 0 K, in meV per cation", "methods_and_checks": ["Single points, in VASP unless another code is named, on r²SCAN+rVV10 structures that the learned potential PET-MAD searched, at 0 K with static nuclei. One-shot HSE06 is HSE06's energy and levels on r²SCAN+rVV10's orbitals, without self-consistency. r²SCAN+rVV10's adsorption energies of water, with no vibrations, against 10 heats measured on oxides' powders: 39% off on average (our mark is 25%), and 10 are too large in size; the changes between them are 59% off (mark 50%), and 26 of 33 go the right way. This missed our marks. r²SCAN+rVV10's adsorption energies of water and ammonia, with no vibrations, against 6 from thermal desorption off single faces of TiO2 and MgO: 24% off on average (our mark is 25%), and 5 are too large in size; the changes between them are 40% off (mark 50%), and 6 of 6 go the right way. This met our marks. r²SCAN+rVV10's surface energies with water, against 7 measured on powders: 62% off on average (our mark is 25%), and 0 are too large in size; the changes between them are 92% off (mark 50%), and 13 of 17 go the right way. This missed our marks. A search with twice the effort, from another seed, found a lower form, by over 0.02 J/m², in 3 of 34 films with an ending or moved ions that keep their phase. The largest gain was 0.09 J/m², or 8% of their mean surface energy. The records give the forms so found, but a film with no such start may have missed as much."], "members": [{"member": "HfO2", "note": "The bare film that its change counts from lies on another cut of the crystal, so that change includes rearranging the film from one cut to the other.", "r²SCAN+rVV10": 225.5, "r²SCAN": 196.4, "PBEsol": 184.6, "LDA": 173.9, "one-shot HSE06": 195.3}, {"member": "ZrO2", "note": "The bare film that its change counts from lies on another cut of the crystal, so that change includes rearranging the film from one cut to the other.", "r²SCAN+rVV10": 212.7, "r²SCAN": 185.8, "PBEsol": 179.1, "LDA": 168.1, "one-shot HSE06": 190.7}, {"member": "Hf0.5Zr0.5O2", "note": "The bare film that its change counts from lies on another cut of the crystal, so that change includes rearranging the film from one cut to the other.", "r²SCAN+rVV10": 217.9, "r²SCAN": 189.9, "PBEsol": 181.0, "LDA": 169.9, "one-shot HSE06": 192.7}], "agreement": {"margin": 3.0, "all methods": {"on_each_member's_sign": {"agree": 3, "disagree": 0}, "on_each_pair's_order": {"agree": 1, "disagree": 0, "too_close_to_tell": 2}}, "r²SCAN against r²SCAN+rVV10": {"on_each_member's_sign": {"agree": 3, "disagree": 0}, "on_each_pair's_order": {"agree": 3, "disagree": 0}, "mean_difference": -28.0, "mean_absolute_difference_as_percent_of_the_mean_size": 12.8, "mean_absolute_difference_in_changes_between_members_as_percent_of_their_mean_size": 17.2}, "PBEsol against r²SCAN+rVV10": {"on_each_member's_sign": {"agree": 3, "disagree": 0}, "on_each_pair's_order": {"agree": 2, "disagree": 0, "too_close_to_tell": 1}, "mean_difference": -37.1, "mean_absolute_difference_as_percent_of_the_mean_size": 17.0, "mean_absolute_difference_in_changes_between_members_as_percent_of_their_mean_size": 57.0}, "LDA against r²SCAN+rVV10": {"on_each_member's_sign": {"agree": 3, "disagree": 0}, "on_each_pair's_order": {"agree": 2, "disagree": 0, "too_close_to_tell": 1}, "mean_difference": -48.1, "mean_absolute_difference_as_percent_of_the_mean_size": 22.0, "mean_absolute_difference_in_changes_between_members_as_percent_of_their_mean_size": 54.7}, "one-shot HSE06 against r²SCAN+rVV10": {"on_each_member's_sign": {"agree": 3, "disagree": 0}, "on_each_pair's_order": {"agree": 1, "disagree": 0, "too_close_to_tell": 2}, "mean_difference": -25.8, "mean_absolute_difference_as_percent_of_the_mean_size": 11.8, "mean_absolute_difference_in_changes_between_members_as_percent_of_their_mean_size": 64.1}}}, {"quantity": "the film's gap, in eV", "methods_and_checks": ["Single points, in VASP unless another code is named, on r²SCAN+rVV10 structures that the learned potential PET-MAD searched, at 0 K with static nuclei. One-shot HSE06 is HSE06's energy and levels on r²SCAN+rVV10's orbitals, without self-consistency. The crystals' ionisation energies in HSE06, one-shot or self-consistent, against 9 from photoemission on oxides and GaN: 7% off on average (our mark is 10%), and 3 are too large in size; the changes between them are 71% off (mark 50%), and 24 of 27 go the right way. This missed our marks. A search with twice the effort, from another seed, found a lower form, by over 0.02 J/m², in 3 of 34 films with an ending or moved ions that keep their phase. The largest gain was 0.09 J/m², or 8% of their mean surface energy. The records give the forms so found, but a film with no such start may have missed as much. With hydrogen on the faces, the levels depend on which of several nearly tied arrangements is lowest. In 33 of our first 94 watered films with several forms, those within 0.1 eV of each other differed by over 0.5 eV in the vacuum's step, and by up to 1.9 eV, or 30% of an ionisation energy. One-shot gaps are wider than self-consistent ones by 10% in TiO2, 32% in CeO2, and within 5% of them in our other compounds that had both."], "members": [{"member": "HfO2", "note": "The bare film that its change counts from lies on another cut of the crystal, so that change includes rearranging the film from one cut to the other.", "r²SCAN+rVV10": 4.8, "one-shot HSE06": 6.05}, {"member": "ZrO2", "note": "The bare film that its change counts from lies on another cut of the crystal, so that change includes rearranging the film from one cut to the other.", "r²SCAN+rVV10": 4.3, "one-shot HSE06": 5.51}, {"member": "Hf0.5Zr0.5O2", "note": "The bare film that its change counts from lies on another cut of the crystal, so that change includes rearranging the film from one cut to the other.", "r²SCAN+rVV10": 4.42, "one-shot HSE06": 5.66}], "agreement": {"margin": 0.05, "one-shot HSE06 against r²SCAN+rVV10": {"on_each_member's_sign": {"agree": 3, "disagree": 0}, "on_each_pair's_order": {"agree": 3, "disagree": 0}, "mean_difference": 1.23, "mean_absolute_difference_as_percent_of_the_mean_size": 27.4, "mean_absolute_difference_in_changes_between_members_as_percent_of_their_mean_size": 8.0}}}, {"quantity": "the crystal's ionisation energy through the film's faces, as their mean, in eV", "methods_and_checks": ["Single points, in VASP unless another code is named, on r²SCAN+rVV10 structures that the learned potential PET-MAD searched, at 0 K with static nuclei. One-shot HSE06 is HSE06's energy and levels on r²SCAN+rVV10's orbitals, without self-consistency. The crystals' ionisation energies in HSE06, one-shot or self-consistent, against 9 from photoemission on oxides and GaN: 7% off on average (our mark is 10%), and 3 are too large in size; the changes between them are 71% off (mark 50%), and 24 of 27 go the right way. This missed our marks. A search with twice the effort, from another seed, found a lower form, by over 0.02 J/m², in 3 of 34 films with an ending or moved ions that keep their phase. The largest gain was 0.09 J/m², or 8% of their mean surface energy. The records give the forms so found, but a film with no such start may have missed as much. With hydrogen on the faces, the levels depend on which of several nearly tied arrangements is lowest. In 33 of our first 94 watered films with several forms, those within 0.1 eV of each other differed by over 0.5 eV in the vacuum's step, and by up to 1.9 eV, or 30% of an ionisation energy. One-shot gaps are wider than self-consistent ones by 10% in TiO2, 32% in CeO2, and within 5% of them in our other compounds that had both."], "members": [{"member": "HfO2", "note": "The bare film that its change counts from lies on another cut of the crystal, so that change includes rearranging the film from one cut to the other.", "r²SCAN+rVV10": 6.89, "one-shot HSE06": 7.65}, {"member": "ZrO2", "note": "The bare film that its change counts from lies on another cut of the crystal, so that change includes rearranging the film from one cut to the other.", "r²SCAN+rVV10": 6.7, "one-shot HSE06": 7.45}, {"member": "Hf0.5Zr0.5O2", "note": "The bare film that its change counts from lies on another cut of the crystal, so that change includes rearranging the film from one cut to the other.", "r²SCAN+rVV10": 6.8, "one-shot HSE06": 7.56}], "agreement": {"margin": 0.05, "one-shot HSE06 against r²SCAN+rVV10": {"on_each_member's_sign": {"agree": 3, "disagree": 0}, "on_each_pair's_order": {"agree": 3, "disagree": 0}, "mean_difference": 0.757, "mean_absolute_difference_as_percent_of_the_mean_size": 11.1, "mean_absolute_difference_in_changes_between_members_as_percent_of_their_mean_size": 5.3}}}, {"quantity": "the energy of the change from the bare film, against free H2O at 0 K, in eV for each (H2O taken up)", "methods_and_checks": ["Single points, in VASP unless another code is named, on r²SCAN+rVV10 structures that the learned potential PET-MAD searched, at 0 K with static nuclei. One-shot HSE06 is HSE06's energy and levels on r²SCAN+rVV10's orbitals, without self-consistency. r²SCAN+rVV10's adsorption energies of water, with no vibrations, against 10 heats measured on oxides' powders: 39% off on average (our mark is 25%), and 10 are too large in size; the changes between them are 59% off (mark 50%), and 26 of 33 go the right way. This missed our marks. r²SCAN+rVV10's adsorption energies of water and ammonia, with no vibrations, against 6 from thermal desorption off single faces of TiO2 and MgO: 24% off on average (our mark is 25%), and 5 are too large in size; the changes between them are 40% off (mark 50%), and 6 of 6 go the right way. This met our marks. r²SCAN+rVV10's surface energies with water, against 7 measured on powders: 62% off on average (our mark is 25%), and 0 are too large in size; the changes between them are 92% off (mark 50%), and 13 of 17 go the right way. This missed our marks. A search with twice the effort, from another seed, found a lower form, by over 0.02 J/m², in 3 of 34 films with an ending or moved ions that keep their phase. The largest gain was 0.09 J/m², or 8% of their mean surface energy. The records give the forms so found, but a film with no such start may have missed as much."], "members": [{"member": "HfO2", "note": "The bare film that its change counts from lies on another cut of the crystal, so that change includes rearranging the film from one cut to the other.", "r²SCAN+rVV10": -1.941, "r²SCAN": -1.77, "PBEsol": -1.652, "LDA": -2.031, "one-shot HSE06": -1.584}, {"member": "ZrO2", "note": "The bare film that its change counts from lies on another cut of the crystal, so that change includes rearranging the film from one cut to the other.", "r²SCAN+rVV10": -1.743, "r²SCAN": -1.581, "PBEsol": -1.483, "LDA": -1.857, "one-shot HSE06": -1.44}, {"member": "Hf0.5Zr0.5O2", "note": "The bare film that its change counts from lies on another cut of the crystal, so that change includes rearranging the film from one cut to the other.", "r²SCAN+rVV10": -1.835, "r²SCAN": -1.669, "PBEsol": -1.563, "LDA": -1.941, "one-shot HSE06": -1.507}], "agreement": {"margin": 0.03, "all methods": {"on_each_member's_sign": {"agree": 3, "disagree": 0}, "on_each_pair's_order": {"agree": 3, "disagree": 0}}, "r²SCAN against r²SCAN+rVV10": {"on_each_member's_sign": {"agree": 3, "disagree": 0}, "on_each_pair's_order": {"agree": 3, "disagree": 0}, "mean_difference": 0.166, "mean_absolute_difference_as_percent_of_the_mean_size": 9.0, "mean_absolute_difference_in_changes_between_members_as_percent_of_their_mean_size": 4.5}, "PBEsol against r²SCAN+rVV10": {"on_each_member's_sign": {"agree": 3, "disagree": 0}, "on_each_pair's_order": {"agree": 3, "disagree": 0}, "mean_difference": 0.274, "mean_absolute_difference_as_percent_of_the_mean_size": 14.9, "mean_absolute_difference_in_changes_between_members_as_percent_of_their_mean_size": 14.6}, "LDA against r²SCAN+rVV10": {"on_each_member's_sign": {"agree": 3, "disagree": 0}, "on_each_pair's_order": {"agree": 3, "disagree": 0}, "mean_difference": -0.103, "mean_absolute_difference_as_percent_of_the_mean_size": 5.6, "mean_absolute_difference_in_changes_between_members_as_percent_of_their_mean_size": 12.1}, "one-shot HSE06 against r²SCAN+rVV10": {"on_each_member's_sign": {"agree": 3, "disagree": 0}, "on_each_pair's_order": {"agree": 3, "disagree": 0}, "mean_difference": 0.329, "mean_absolute_difference_as_percent_of_the_mean_size": 17.9, "mean_absolute_difference_in_changes_between_members_as_percent_of_their_mean_size": 27.3}}}, {"quantity": "the mean surface stress, in N/m", "methods_and_checks": ["Single points, in VASP unless another code is named, on r²SCAN+rVV10 structures that the learned potential PET-MAD searched, at 0 K with static nuclei. One-shot HSE06 is HSE06's energy and levels on r²SCAN+rVV10's orbitals, without self-consistency. It hasn't been checked against measurements. A search with twice the effort, from another seed, found a lower form, by over 0.02 J/m², in 3 of 34 films with an ending or moved ions that keep their phase. The largest gain was 0.09 J/m², or 8% of their mean surface energy. The records give the forms so found, but a film with no such start may have missed as much."], "members": [{"member": "HfO2", "note": "The bare film that its change counts from lies on another cut of the crystal, so that change includes rearranging the film from one cut to the other.", "r²SCAN+rVV10": 0.77}, {"member": "ZrO2", "note": "The bare film that its change counts from lies on another cut of the crystal, so that change includes rearranging the film from one cut to the other.", "r²SCAN+rVV10": 0.67}, {"member": "Hf0.5Zr0.5O2", "note": "The bare film that its change counts from lies on another cut of the crystal, so that change includes rearranging the film from one cut to the other.", "r²SCAN+rVV10": 0.68}]}]}